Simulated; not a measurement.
{"formula": "Tl2PmYSe4", "space_group": "P2/m", "property": "effective masses", "method": {"name": "r²SCAN+rVV10 without spin–orbit coupling or phonons, as the bare bands' conductivity masses, averaged over each edge's carriers at 300 K", "program": "Our DFT code and BoltzTraP2 26.3.1", "known_error": "We have no test with 4f electrons in the core, and in our tests against HSE06 with spin–orbit coupling, r²SCAN's mean masses were 8% off for the electrons of 12 semiconductors and 13% off for the holes of nine, which were mostly too light."}, "notes": ["A carrier's mass is the harmonic mean over directions.", "The distance to the next band is the least at one k-point, among the states within 0.1 eV of the edge.", "Spin–orbit coupling on its heavy atoms can change the masses markedly.", "Real 4f levels, which are left out, can lie within the gap, and then take the place of a band edge.", "Coordinates of k are in the reciprocal axes of the conventional cell.", "The remaining notes are on the crystal's structure and ground state.", "Pm is calculated as trivalent, with its 4f electrons held in the core, so their moment and levels are left out. Its PAW file is pslibrary's, regenerated with an added f projector that was set by agreement with VASP.", "The gap in r²SCAN+rVV10 is typically 20 to 30% too narrow, by our tests.", "The ground state's values with spin–orbit coupling are our DFT code's without it, plus the changes that VASP finds in r²SCAN, since our DFT code can't add it with our PAW files that hold 4f electrons in the core."], "values": {"electron_mass_mₑ": 0.84, "electron_masses_by_direction_mₑ": {"along a": 0.52, "along b": 0.67, "normal to the ab plane": 6.4}, "electron_density_of_states_mass_mₑ": 1.4, "effective_density_of_conduction_states_at_300_K_per_cm3": 4.4e+19, "conduction_bottom_at": "zone-boundary point k = (0.5, 0.5, −0.5)", "distance_to_the_next_conduction_band_eV": 0.07, "hole_mass_mₑ": 0.28, "hole_masses_by_direction_mₑ": {"normal to the ab plane": 0.17, "along b": 0.41, "along a": 0.41}, "hole_density_of_states_mass_mₑ": 0.3, "effective_density_of_valence_states_at_300_K_per_cm3": 4.1e+18, "valence_top_at": "zone-boundary point k = (0, 0, 0.5)", "distance_to_the_next_valence_band_eV": 0.92}, "structure": {"cell": {"a": 7.265, "b": 4.193, "c": 8.055, "beta": 107.48}, "sites": [["Tl", "1a", 0, 0, 0], ["Tl", "1e", 0.5, 0.5, 0], ["Pm", "1f", 0, 0.5, 0.5], ["Y", "1g", 0.5, 0, 0.5], ["Se", "2m", 0.2425, 0, 0.7105], ["Se", "2n", 0.2696, 0.5, 0.2922]], "relaxed_in": "r²SCAN+rVV10", "starting_structure": "a calculated one from the Alexandria database"}, "ground_state": {"method": "r²SCAN+rVV10", "program": "our DFT code", "energy_above_hull_meV_per_atom": 3, "magnetic_order_without_4f_moments": "none"}, "run_times": {"this_property": ["Our DFT code, r²SCAN+rVV10 single point with band energies (8 atoms, 36 k-points, bands at 64 k-points): 13 s on 4 vCPUs (Intel Xeon).", "Our DFT code, r²SCAN+rVV10 single point with band energies, 5 runs (8 atoms, 36 k-points): from 9 s (bands at 120 k-points) to 20 s (bands at 320 k-points) on 16 vCPUs (Intel Xeon), summing to 75 s.", "BoltzTraP2, band interpolation and Boltzmann transport (8 atoms, 5 bands, 685 irreducible k-points): 33 s on 4 vCPUs (AMD EPYC).", "Together these used 23 vCPU-minutes."]}}